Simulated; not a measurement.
{"formula": "Nb5W3", "space_group": "P4/mmm", "property": "Bader charges", "method": {"name": "r²SCAN, with Bader's analysis of the density", "program": "our DFT code", "known_error": "In our tests on over 100 crystals, our DFT code's and VASP's mean charges of an element differed by 0.01 e in the median, and by about 0.3 e at most, in perchlorates, where our DFT code's match a calculation with all the electrons."}, "notes": ["Sites are numbered by element in the order of the structure's list, and are given only where an element's atoms differ by 0.05 e or more.", "A Bader charge is not an oxidation state: in a salt it's usually smaller, and in an alloy it also counts how the atoms share the space.", "Our own script averages the atoms' charges, and gives any maximum of the density on a bond between two like atoms of a non-metal or metalloid to those atoms.", "Electrons between the atoms, as in an electride, count as an atom's unless the density has a maximum there.", "The values leave out spin–orbit coupling."], "values": {"mean_charges_e": {"Nb": 0.46, "W": -0.76}, "charges_of_unlike_sites_e": {"Nb1": 0.7, "Nb2": 0.39, "Nb3": 0.4}, "mean_basin_volumes_Å3": {"Nb": 15.6, "W": 19.7}}, "structure": {"cell": {"a": 3.238, "c": 13.052}, "sites": [["Nb", "1a", 0, 0, 0], ["Nb", "2g", 0, 0, 0.2449], ["Nb", "2h", 0.5, 0.5, 0.3781], ["W", "1b", 0, 0, 0.5], ["W", "2h", 0.5, 0.5, 0.1249]], "relaxed_in": "r²SCAN", "starting_structure": "a calculated one from the Alexandria database"}, "ground_state": {"method": "r²SCAN", "program": "our DFT code", "energy_above_hull_meV_per_atom": 15, "magnetic_order": "none"}, "run_times": {"this_property": ["Our DFT code, r²SCAN single point with Bader charges (8 atoms, 676 k-points): 26 s on 4 vCPUs (AMD EPYC)."]}}